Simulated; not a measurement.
{"material": "amorphous Ge₄₄In₁₁Se₂₇Te₁₈", "family": "selector and phase-change alloys", "design": {"base": "Ge", "second": "Se", "second_percent": 27, "third": "In", "third_percent": 11, "fourth": "Te", "fourth_percent": 18}, "nominal_atomic_percent": {"Ge": 44.0, "In": 11.0, "Se": 27.0, "Te": 18.0}, "method": "One cell of this glass, which learned potentials quenched from the melt and DFT then relaxed. One cell's values scatter about the glass's. The melts were cooled under a load, which was chosen to bring six trial glasses near their measured densities. So fast a quench leaves more disorder than a real glass has, and the composition may really crystallise or unmix. VASP then calculated the cells in r²SCAN+rVV10 at one k-point, without spin. A learned potential proposes how the ions follow a strain or a field, and directions in which it slides are pinned. That can leave one cell's modulus a fifth too high. The moduli are Voigt's averages, an upper bound. Neighbours are counted within 0.4 Å of the sum of their covalent radii but not across four-membered rings, and their means are over the atoms. The mean bond length averages each kind of bond's median. The formation energy is from the elements' crystals and molecules, with no correction. The electrons' responses are plain r²SCAN's. The spectrum is of independent electrons on a finer mesh, with the empty bands raised by HSE06's shift. Tauc's line is fitted where α is 100,000 to 400,000 per cm. The index is at 1550 nm, from that spectrum alone. The index leaves out the defects' absorption, below the Tauc gap or under 0.25 eV in r²SCAN. A nearly gapless cell's index can be a fifth from the others'.", "check_against_measurements": {"summary": "Against measurements on chalcogenide films and glasses, this method's mean error, and its root-mean-square error in a change, were: density 3% low and 4% (32 cases, and 1 with no value); Young's modulus 14% low and 20% (32 cases); index 7% high and 11% (18 cases); dielectric constant κ 4% high and 24% (8 cases, and 2 with no value); Tauc gap 22% low and 29% (27 cases). Over amorphous materials of all sorts, they were 1% high and 2% for 50 bond lengths, and 1% high and 13% for 53 coordination numbers. Between like materials the Tauc gap did no better than predicting no change. There were too few cases to judge dielectric constant κ. No formation energy or thermal conductivity was compared.", "properties": {"density": {"bar": "met", "least_change_taken_as_resolved": "10%"}, "Young's modulus": {"bar": "missed, with an error in a change of 20%, against a bar of 13% and 44% for predicting no change", "least_change_taken_as_resolved": "22%"}, "refractive index": {"bar": "missed, with an error in a change of 11%, against a bar of 3.5% and 22% for predicting no change", "least_change_taken_as_resolved": "13%"}, "mean bond length": {"bar": "missed, with an error in a change of 2.7% among films, against a bar of 2% and 22% for predicting no change", "least_change_taken_as_resolved": "4%"}, "mean coordination number": {"bar": "missed, with an error in a change of 13% (15% among films), against a bar of 10% and 69% for predicting no change", "least_change_taken_as_resolved": "17%"}}, "failed": {"Tauc gap, between like materials": "an error in a change of 29%, against a bar of 9% and 24% for predicting no change"}}, "atoms_in_the_cell": {"Ge": 44, "In": 12, "Se": 27, "Te": 18}, "density_g_per_cm3": 5.392, "youngs_modulus_gpa": 33.442, "mean_coordination": 3.248, "mean_bond_length_angstrom": 2.642, "formation_energy_ev_per_atom": -0.099, "refractive_index": 4.643, "bulk_modulus_gpa": 28.892, "shear_modulus_gpa": 12.793, "hse06_gap_between_levels_at_gamma_ev": 0.562, "failures": ["It gave no response to a field. Its gap in r²SCAN is under 0.25 eV, which is too narrow for a finite field."], "structure_from_the_learned_potential": {"cubic_cell_side_angstrom": 14.049, "positions_angstrom": {"Ge": [[2.162, 4.044, 0.595], [4.412, 13.268, 12.461], [8.789, 7.956, 0.153], [10.612, 4.167, 6.418], [0.169, 10.742, 10.978], [5.079, 6.605, 2.046], [1.936, 9.927, 5.319], [7.824, 0.528, 1.416], [4.151, 11.993, 0.638], [8.982, 3.353, 12.798], [11.593, 7.509, 3.52], [7.314, 12.57, 2.771], [8.124, 9.822, 11.495], [11.859, 3.734, 1.849], [13.604, 6.392, 4.551], [9.956, 3.587, 8.995], [12.965, 11.56, 7.64], [4.192, 11.034, 5.625], [3.201, 8.116, 13.845], [1.5, 6.589, 8.26], [13.436, 4.845, 10.289], [5.938, 3.238, 3.628], [9.266, 7.486, 10.727], [13.634, 4.092, 3.542], [5.405, 13.052, 4.504], [12.538, 8.848, 7.745], [13.63, 0.591, 12.562], [9.455, 4.182, 2.416], [11.703, 0.14, 4.242], [11.621, 10.172, 11.937], [9.812, 1.153, 13.969], [0.392, 4.915, 12.753], [10.045, 8.761, 8.625], [5.626, 1.009, 0.248], [2.609, 11.521, 11.292], [5.971, 5.646, 4.17], [6.482, 5.047, 10.06], [7.278, 11.736, 8.448], [8.384, 5.951, 3.805], [1.839, 7.426, 4.515], [8.868, 4.953, 10.785], [8.143, 2.265, 3.164], [5.177, 9.114, 2.572], [0.47, 11.961, 5.671]], "In": [[6.135, 7.167, 13.369], [12.113, 11.338, 1.306], [3.16, 7.337, 10.353], [13.227, 1.368, 8.388], [9.702, 11.2, 5.675], [3.157, 2.5, 10.764], [11.314, 7.283, 0.008], [7.983, 0.164, 11.164], [2.848, 12.94, 8.836], [6.398, 6.129, 6.729], [2.185, 2.582, 5.763], [7.07, 1.636, 7.064]], "Se": [[13.716, 12.853, 3.6], [8.272, 4.883, 0.462], [1.327, 2.81, 2.58], [8.922, 1.321, 8.948], [5.783, 3.832, 8.048], [8.214, 9.663, 7.171], [9.421, 10.275, 13.575], [6.347, 10.877, 1.212], [7.296, 13.071, 6.369], [9.539, 11.821, 3.178], [12.089, 4.767, 13.717], [5.048, 1.595, 5.192], [4.016, 9.596, 11.897], [12.93, 8.501, 1.663], [11.853, 2.889, 10.399], [11.677, 7.723, 11.398], [4.573, 0.758, 9.502], [10.305, 13.681, 12.246], [9.11, 6.286, 6.099], [9.096, 2.113, 5.382], [14.012, 12.818, 9.516], [10.081, 10.808, 10.067], [2.206, 13.545, 6.332], [6.851, 2.25, 12.248], [2.627, 6.549, 2.344], [5.805, 9.417, 4.843], [6.468, 12.203, 11.673]], "Te": [[0.897, 7.563, 12.567], [4.76, 10.767, 8.213], [4.453, 4.879, 11.77], [11.135, 13.341, 6.867], [1.457, 9.326, 7.852], [12.245, 1.184, 1.066], [8.559, 8.352, 2.777], [1.339, 3.512, 8.931], [12.982, 5.949, 7.083], [12.995, 2.345, 5.408], [4.927, 3.437, 1.223], [2.673, 10.052, 1.69], [12.091, 9.563, 5.192], [3.136, 6.0, 6.266], [6.171, 7.517, 9.186], [2.078, 1.615, 13.228], [0.63, 12.172, 13.294], [3.749, 13.861, 2.383]]}}, "structure_relaxed_by_dft": {"cubic_cell_side_angstrom": 14.049, "positions_angstrom": {"Ge": [[2.157, 4.135, 0.363], [4.636, 13.249, 12.818], [8.564, 7.187, 0.016], [10.355, 3.961, 6.221], [0.342, 11.198, 11.505], [4.752, 6.36, 1.718], [1.857, 9.892, 5.473], [8.125, 0.288, 1.444], [4.114, 11.91, 0.82], [9.268, 3.469, 12.697], [11.521, 7.596, 3.539], [7.187, 12.514, 2.863], [8.242, 9.936, 11.736], [11.879, 3.879, 1.812], [13.528, 6.501, 4.542], [9.939, 3.511, 8.853], [12.933, 11.623, 7.951], [4.199, 10.852, 5.556], [3.43, 8.24, 13.533], [1.397, 6.391, 8.233], [13.357, 4.796, 10.302], [5.991, 2.993, 3.608], [9.328, 7.483, 10.802], [13.655, 4.197, 3.531], [5.271, 12.916, 4.504], [12.495, 8.763, 7.733], [13.564, 1.024, 12.559], [9.441, 4.121, 2.428], [11.801, 0.203, 4.304], [11.647, 10.353, 11.984], [10.049, 1.225, 14.028], [0.258, 4.753, 12.728], [10.049, 8.791, 8.751], [6.084, 1.013, 0.084], [2.794, 11.926, 11.396], [5.717, 5.453, 3.939], [6.543, 5.134, 9.812], [7.22, 11.508, 8.539], [8.193, 5.814, 3.749], [1.747, 7.516, 4.49], [8.904, 4.998, 10.604], [8.229, 2.107, 3.203], [5.713, 8.676, 2.563], [0.439, 11.955, 5.915]], "In": [[6.255, 7.793, 12.372], [11.895, 11.509, 1.56], [3.219, 7.319, 10.164], [13.247, 1.354, 8.354], [9.637, 11.404, 5.878], [3.484, 2.591, 10.687], [11.169, 7.589, 14.033], [8.202, 0.176, 11.248], [3.029, 12.932, 8.922], [6.112, 6.412, 6.418], [2.223, 2.493, 6.0], [6.711, 1.501, 7.35]], "Se": [[13.763, 12.823, 3.795], [8.088, 4.754, 0.467], [1.42, 3.047, 2.527], [8.876, 1.275, 8.921], [5.736, 4.007, 7.851], [8.313, 9.541, 7.186], [9.686, 10.253, 13.668], [6.262, 10.776, 1.291], [7.223, 12.949, 6.548], [9.353, 11.649, 3.328], [11.992, 4.98, 13.715], [4.985, 1.385, 5.204], [4.064, 9.781, 11.559], [12.85, 8.622, 1.653], [11.792, 2.779, 10.315], [11.747, 7.819, 11.401], [4.882, 0.783, 9.363], [10.547, 13.729, 12.274], [8.925, 6.197, 6.007], [8.942, 1.879, 5.502], [14.045, 13.039, 9.755], [10.049, 10.908, 10.088], [2.269, 13.49, 6.442], [6.994, 2.297, 12.223], [2.361, 6.736, 2.271], [5.912, 9.238, 4.909], [6.607, 12.219, 11.69]], "Te": [[1.054, 7.382, 12.383], [4.695, 10.609, 8.122], [4.66, 5.027, 11.698], [11.244, 13.458, 6.961], [1.444, 9.18, 8.049], [12.483, 1.346, 1.17], [8.425, 8.159, 2.55], [1.341, 3.427, 9.039], [12.848, 6.007, 7.076], [13.116, 2.429, 5.416], [4.817, 2.954, 1.323], [2.42, 10.007, 1.178], [12.037, 9.642, 5.261], [2.967, 5.931, 6.148], [6.127, 7.618, 9.049], [2.238, 1.61, 13.084], [0.132, 12.698, 13.722], [3.429, 13.561, 2.659]]}}, "run_times": ["melt and quench on a learned NEP in LAMMPS, and an anneal on PET-MAD-S 1.6, 6 runs (99 to 101 atoms): 799 to 1,548 s each on 4 vCPUs (AMD EPYC, Intel Xeon).", "r²SCAN+rVV10 relaxation in VASP, 6 runs (99 to 101 atoms): 584 to 2,550 s each on 16 vCPUs (AMD EPYC, Intel Xeon).", "r²SCAN response to a field in VASP, 3 runs (99 to 101 atoms): 1,463 to 3,033 s each on 16 vCPUs (AMD EPYC).", "r²SCAN+rVV10 force constants in VASP, 3 runs (99 to 101 atoms): 410 to 561 s each on 16 vCPUs (AMD EPYC, Intel Xeon).", "r²SCAN+rVV10 elastic constants in VASP, 6 runs (99 to 101 atoms): 850 to 1,170 s each on 16 vCPUs (AMD EPYC).", "HSE06 levels in VASP, 4 runs (99 to 101 atoms): 108 to 178 s each on 16 vCPUs (AMD EPYC, Intel Xeon).", "r²SCAN optical spectrum in VASP, 4 runs (99 to 101 atoms): 343 to 748 s each on 16 vCPUs (AMD EPYC, Intel Xeon).", "r²SCAN response to a field in VASP, with no result: 57 s on 16 vCPUs (Intel Xeon)."]}